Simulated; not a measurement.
{"formula": "Mg2Mn3CrS8", "space_group": "C2/m", "property": "magnetic ground state among collinear orders", "method": {"name": "r²SCAN", "program": "dft", "known_error": "On metals of V to Ni other than oxides and halides in our tests, it told rightly whether a magnet has a net moment or is an antiferromagnet in 82 of 96, made strong magnets' net moments 14% too large on average, and gave moments to 13 of 22 that have no magnetic order. Its competing phases and elements may have used one too. Put on one zero, their energies agreed within 0.13 meV per atom in nine of ten, but about one magnetic run in fifty ended in another state."}, "notes": ["The moments are spins alone, and a site's is that within a sphere whose radius is about 0.4 of its atom's shortest bond.", "A label such as Mn2 counts that element's sites, in the structure's order.", "The polarisation is averaged over about 0.1 eV.", "Moments that are too large can reverse the polarisation's sign, as they do in iron.", "In our tests r²SCAN made most magnetic metals' net moments too large, a few by over half. A weak moment can be several times too large, and even a large one may not be real.", "Without a U, r²SCAN can turn an insulating sulfide or selenide with moments into a metal, as r²SCAN did GaV₄S₈ in our tests, though most such metals had no gap in HSE06 either."], "caution": "Some of these results are doubtful; see the notes after them.", "values": {"magnetic_order": "ferrimagnetic", "kind_of_order_is_decided_in_this_method": false, "net_moment_μB_per_formula_unit": 0.9, "magnetisation_T": 0.039, "site_moments_μB": {"Mn2": 3.67, "Mn1": -3.68, "Cr": -2.7, "S1": 0.04}, "spin_polarisation_at_fermi_level_percent": 56, "list_of_orders": [{"order": "parallel spins", "energy_meV_per_magnetic_atom": 0}, {"order": "Cr opposed to Mn (spins opposed in none of the Mn–Mn pairs at 3.63 Å and all of the Cr–Mn pairs at 3.63 Å)", "energy_meV_per_magnetic_atom": 20}, {"order": "spins opposed in 2/3 of the Mn–Mn pairs at 3.63 Å and 1/3 of the Cr–Mn pairs at 3.63 Å", "energy_meV_per_magnetic_atom": 22}, {"order": "the ground state's order (spins opposed in 2/3 of the Mn–Mn pairs at 3.63 Å and 2/3 of the Cr–Mn pairs at 3.63 Å)", "energy_meV_per_magnetic_atom": 29}]}, "structure": {"cell": {"a": 12.225, "b": 7.404, "c": 7.426, "beta": 127.06}, "sites": [["Mg", "4i", 0.3752, 0, 0.1251], ["Mn", "2a", 0, 0, 0], ["Mn", "4f", 0.25, 0.25, 0.5], ["Cr", "2c", 0, 0, 0.5], ["S", "4i", 0.2388, 0, 0.2609], ["S", "4i", 0.2463, 0, 0.7179], ["S", "8j", 0.0078, 0.2217, 0.2663]], "relaxed_in": "r²SCAN", "starting_structure": "a calculated one from the Materials Project"}, "ground_state": {"method": "r²SCAN", "program": "dft", "energy_above_hull_meV_per_atom": 56}, "notes_on_the_results": {"notes": ["By their coarse meshes of k-points, the list's energies can be several meV off.", "The crystal's relaxation began in space group R-3m with 14 atoms in the primitive cell, and didn't keep that symmetry.", "The magnetic order is undecided, since the runs disagree on how the lowest states rank. One of them has a net moment of 9.0 μB per formula unit, and the values are for another. Spins are opposed in all of the Cr–Mn2 pairs at 3.57 Å and in all of the Mn1–Mn2 pairs at 3.59 Å.", "This is the lowest state found from eight collinear starts. The list's distances and energies, per Mn or Cr atom, are from rougher runs with fewer k-points, on the structure relaxed from parallel spins. With the two compared states relaxed and with the full k-points, this state lies 6.2 meV per Mn or Cr atom below parallel spins. The list leaves out further states, from +45 up.", "This order ends lower than in the list, after a relaxation that strains the crystal by up to 5.1% and shifts atoms by up to 0.13 Å."]}}